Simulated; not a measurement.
{"material": "amorphous As₄₁Te₅₉", "family": "infrared chalcogenide glasses", "design": {"base": "As", "second": "Te", "second_percent": 59, "third": null, "third_percent": 0, "fourth": null, "fourth_percent": 0}, "nominal_atomic_percent": {"As": 41.0, "Te": 59.0}, "method": "A learned potential (a NEP) made 4 melts of about 100 atoms at 1400 K. The DFT code then cooled them on r²SCAN+rVV10's own forces, from 1200 to 300 K at 14 K/ps under 0.3 GPa, at Γ, with large-core PAW datasets, a cutoff of 300 eV, a smearing of 0.15 eV, steps of 12 fs and a loose convergence of the electrons. It then relaxed the atoms and the volume at 0 K, with its usual datasets. The load was chosen to bring six trial glasses near their measured densities when a learned potential cooled them. So fast a quench leaves more disorder than a real glass has, and the composition may really crystallise or unmix. The DFT code calculated the cells in r²SCAN+rVV10 at Γ, without spin. A cell counts as relaxed if no force is over 0.15 eV/Å. A learned potential proposes how the ions follow a strain or a field, and directions in which it slides are pinned. That can leave one cell's modulus a fifth too high. The moduli are Voigt's averages, an upper bound. Neighbours are counted within 0.4 Å of the sum of their covalent radii but not across four-membered rings, and their means are over the atoms. The mean bond length averages each kind of bond's median. The formation energy is from the elements' crystals, in the same build and at the same cutoff but on their own k-meshes, with no correction. The electrons' responses are plain r²SCAN's. ε∞ and the Born charges are by perturbation theory, on a shifted 2×2×2 mesh. The spectrum is the DFT code's, of independent electrons on a 2×2×2 mesh, with the empty bands raised by HSE06's shift. Tauc's line is fitted where α is 100,000 to 400,000 per cm. The index is at 1550 nm, from that spectrum alone. The index leaves out the defects' absorption, below the Tauc gap or under 0.25 eV in r²SCAN. From that cut up to the foot of the range of Tauc's fit, or to 0.2 eV above the cut if that is higher, ε₂ is capped by a curve of Tauc's form, (1 − cut/E)², which is scaled to meet the spectrum there, so that ε₂ falls to zero with no step. That shape is a choice. The index's standard error holds the cut and the cap still. A nearly gapless cell's index can be a fifth from the others'. In plain r²SCAN the mean gap of the cells is 0.61 eV at Γ, but 0.49 eV on the spectrum's mesh, so a gap at Γ can overstate a cell's band gap.", "check_against_measurements": "None of these values has been checked against measurements.", "density_g_per_cm3": {"mean": 5.242, "standard_error": 0.033, "cells": 4}, "youngs_modulus_gpa": null, "refractive_index": {"mean": 4.031, "standard_error": 0.072, "cells": 4}, "static_dielectric_constant": {"mean": 22.425, "standard_error": 1.28, "cells": 4}, "tauc_gap_ev": {"mean": 0.813, "standard_error": 0.036, "cells": 4}, "mean_coordination": {"mean": 2.485, "standard_error": 0.013, "cells": 4}, "mean_bond_length_angstrom": {"mean": 2.644, "standard_error": 0.002, "cells": 4}, "formation_energy_ev_per_atom": {"mean": 0.116, "standard_error": 0.002, "cells": 4}, "reuss_lower_bound_on_youngs_modulus_gpa": null, "neighbours": {"As": {"As": {"number": 1.463, "median_distance_angstrom": 2.489}, "Te": {"number": 1.555, "median_distance_angstrom": 2.642}}, "Te": {"As": {"number": 1.081, "median_distance_angstrom": 2.642}, "Te": {"number": 1.034, "median_distance_angstrom": 2.799}}}, "spectrum": {"note": "Near and below the gap it includes the defect states that so fast a quench leaves. There one cell's transition can dominate, and so coarse a mesh can exaggerate it.", "photon_energy_ev": [0.3, 0.8, 1.3, 1.8, 2.3, 2.8, 3.3, 3.8], "epsilon_2": [0.0, 0.369, 5.696, 11.834, 15.793, 15.99, 14.506, 12.732]}, "each_cells_hse06_gap_between_levels_at_gamma_ev": [0.792, 0.933, 0.872, 1.012], "hse06_shift_of_the_spectrum_ev": 0.335, "each_cells_refractive_index": [4.234, 3.909, 3.98, 3.994], "notes_on_the_results": {"why_null": "Values of youngs_modulus_gpa and reuss_lower_bound_on_youngs_modulus_gpa that aren't known to be sound are left out.", "remarks": ["HSE06's highest filled and lowest empty levels at Γ may be a defect's.", "HSE06's shift is how much further apart it puts the six levels on each side of the gap, on average, than r²SCAN does.", "Tauc's line is fitted to the cells' mean r²SCAN spectrum of independent electrons, raised by HSE06's shift, where α is 100,000 to 400,000 cm⁻¹.", "The cells that have a spectrum have a mean density of 5.242 g/cm³.", "The index depends on the place and the shape of its cut. With a linear ramp from 0.2 eV below the cut to 0.2 eV above it, in place of the cap, it would be 4.043."]}, "run_times": ["melt and quench on a learned NEP in LAMMPS, and an anneal on PET-MAD-S 1.6, of which only 4 hot melts are used here, 6 runs (98 to 102 atoms): 855 to 1,251 s each on 4 vCPUs (AMD EPYC, Intel Xeon).", "r²SCAN+rVV10 dynamics in the DFT code, for one of a quench's four stages, 16 runs (98 to 102 atoms): 151 to 280 s each on one H100.", "r²SCAN+rVV10 relaxation, 4 runs (98 to 102 atoms): 379 to 721 s each on 8 vCPUs (Intel Xeon).", "r²SCAN optical spectrum and HSE06 levels in the DFT code, 4 runs (98 to 102 atoms): 221 to 504 s each on 16 vCPUs (AMD EPYC, Intel Xeon).", "r²SCAN+rVV10 elastic constants in the DFT code, with the ions' moves proposed by the learned potential PET-MAD-S 1.6, 4 runs (98 to 102 atoms): 190 to 424 s each on 16 vCPUs (AMD EPYC, Intel Xeon).", "r²SCAN response to a field in the DFT code, 4 runs (98 to 102 atoms): 23 to 33 s each on one H100.", "r²SCAN+rVV10 force constants in the DFT code, along moves proposed by the learned potential PET-MAD-S 1.6, 4 runs (98 to 102 atoms): 171 to 364 s each on 16 vCPUs (AMD EPYC, Intel Xeon)."]}